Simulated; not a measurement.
{"formula": "KAgF4", "space_group": "I4/mcm", "property": "band gap under pressure", "method": {"name": "r²SCAN, from cells of slightly less and more volume with the shape and atoms relaxed, at 0 K", "program": "dft", "known_error": "In our tests of r²SCAN on nine mostly stiff crystals without moments, the gap's dE/d ln V was on average 1.0 eV from the measured one and its dE/dP 7 meV per GPa, though a soft crystal's error per GPa can be many times that."}, "notes": ["The remaining notes are on the crystal's structure and ground state.", "In our tests on oxides and fluorides of Cu or Ag that is beyond divalent, the gap in r²SCAN was typically 45 to 65% narrower than HSE06's, which may itself be too wide."], "caution": "Some of these results are doubtful; see the notes after them.", "values": {"gap_slope_with_pressure_meV_per_GPa": -36.0, "gap_slope_with_log_volume_eV": 1.0, "least_direct_gap_slope_with_log_volume_eV": 0.52, "hydrostatic_bulk_modulus_GPa": 27.7}, "structure": {"cell": {"a": 5.821, "c": 11.643}, "sites": [["K", "4a", 0, 0, 0.25], ["Ag", "4d", 0, 0.5, 0], ["F", "16l", 0.1679, 0.6679, 0.1146]], "relaxed_in": "r²SCAN", "starting_structure": "a measured one from the Crystallography Open Database"}, "ground_state": {"method": "r²SCAN", "program": "dft", "energy_above_hull_meV_per_atom": 0, "band_gap_eV": 2.2, "magnetic_order": "none"}, "notes_on_the_results": {"notes": ["With 2% less and more volume (steps of 0.02 in ln V), and the shape and atoms relaxed, the pressure changes by +0.59 and −0.52 GPa, which is a bulk modulus of 27.7 GPa. Each 1% of volume changes a by 0.46% and c by 0.08%.", "The r²SCAN gap changes by −21 meV when squeezed and by +19 meV when stretched, so dE/d ln V is 1.00 eV and dE/dP is −36.0 meV per GPa.", "The least direct gap changes by −11 meV when squeezed and by +10 meV when stretched, so its dE/d ln V is 0.52 eV and its dE/dP is −18.9 meV per GPa.", "A slope of under 1 eV in the volume is within the method's error, so even its sign is unsure."]}, "run_times": {"this_property": ["r²SCAN relaxation in a fixed cell, 5 runs (12 atoms, 200 k-points): from 5 s (1 step) to 12 s (3 steps) on 16 vCPUs (AMD EPYC), summing to 39 s.", "r²SCAN single point with band energies, 3 runs (12 atoms, 75 k-points): from 10 s (bands at 37 k-points) to 12 s (bands at 38 k-points) on 4 vCPUs (AMD EPYC), summing to 33 s.", "Together these used 13 vCPU-minutes."]}}